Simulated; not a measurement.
{"formula": "Cu2As2O7", "space_group": "C2/m", "property": "altermagnetism and spin splitting", "method": {"name": "r²SCAN", "program": "dft", "known_error": "Its classing of a given order agreed with a second analysis for all 137 antiferromagnets in our tests, so it is as sure as the calculated order and structure."}, "notes": ["In the calculated order, spins are opposed in all of the Cu–Cu pairs at 3.07 Å and in none at 3.76 Å. The real crystal's pattern can be another.", "The remaining notes are on the crystal's structure and ground state.", "A real form can lie above another if it is made at high pressure or temperature. DFT can also misrank two forms, as r²SCAN puts rutile above anatase, and hcp Co above bcc.", "r²SCAN can choose the wrong magnetic order, or give one to a crystal that really has none."], "caution": "The crystal's structure or ground state is in some doubt; see the notes after the results.", "values": {"is_altermagnet": false, "largest_spin_moment_within_a_sphere_μB": 0.69}, "structure": {"cell": {"a": 7.231, "b": 8.247, "c": 4.89, "beta": 111.35}, "sites": [["Cu", "4g", 0, 0.3136, 0], ["As", "4i", 0.2061, 0, 0.4049], ["O", "2c", 0, 0, 0.5], ["O", "4i", 0.3982, 0, 0.7334], ["O", "8j", 0.2072, 0.1676, 0.2158]], "relaxed_in": "r²SCAN", "starting_structure": "a measured one from the Crystallography Open Database"}, "ground_state": {"method": "r²SCAN", "program": "dft", "energy_above_hull_meV_per_atom": 12, "magnetic_order": "antiferromagnetic"}, "notes_on_the_results": {"notes": ["It isn't an altermagnet, since a translation takes one spin's atoms to the other's, which makes the two spins' bands the same at every k-point. None of the orders that were searched is one.", "The remaining notes are on the crystal's structure and ground state.", "Another structure of this formula, a measured one (COD 4505377) in space group C2/c, lies 10 meV per atom below the crystal.", "Without a U, the gap in r²SCAN of a compound with moments on an open d shell can be several times too narrow."]}}